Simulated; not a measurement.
{"formula": "Sr2BiSbO6", "space_group": "P2_1/c", "property": "orbital make-up of the electronic states", "method": {"name": "r²SCAN, with Löwdin's projections of the states", "program": "our DFT code", "known_error": "In our tests on 61 crystals, our DFT code and VASP agreed within 0.05 eV on a centre and 1 point on a share nine times in ten, but another choice of orbitals often changes a share by 10 to 60% of itself, and typically moves a centre by 0.1 eV, or by 0.3 for an early metal's d and 0.7 for a metal's p."}, "notes": ["Our DFT code projects the states on free atoms' orbitals, made orthogonal by Löwdin's method, and our own script averages over energy, so counts and shares are approximate.", "A shell's centre is the mean energy of the middle 80% of its filled states, over all its element's atoms, and its marks are the means around their 10% and 90% points. Its count includes its share of the bonds, so a formally empty shell has one too.", "What a shell has below the lowest energy that is counted, as in the 2s bands of N, O and F, is left out, so its count can be short.", "Energies are from the valence-band top, and states are counted down to −12 eV, or −17 for Bi 6s and Sb 5s. A shell may have gaps between its marks, so its centre is a mean and needn't be a level. Weight in a distant band can pull a mark far out, and the centre too.", "The shares of the highest filled and the lowest empty state are means over any states that are degenerate with them. Those within 0.3 eV can differ, since a flatter band nearby can outweigh that state.", "The rest of the states lies in shells that aren't named, such as most elements' outer s, or in no orbital, as between the atoms. Most metals' empty p shells aren't projected on, so their neighbours' counts and shares take in part of that weight.", "The empty d shell of Sr is projected on for the shares, and not for the counts.", "The d shell of Sr is wide enough to take in part of the neighbours' states, so its weight in the filled states can be too high.", "These states are calculated without spin–orbit coupling, which would split Bi 6p and Sb 5p.", "The remaining notes are on the crystal's structure and ground state.", "With spin–orbit coupling a gap in r²SCAN is usually too narrow, so it needn't be nearer the real one than the gap without."], "caution": "The crystal's structure or ground state is in some doubt; see the notes after the results.", "structure": {"cell": {"a": 5.867, "b": 5.999, "c": 10.189, "beta": 124.9}, "sites": [["Sr", "4e", 0.2614, 0.045, 0.7497], ["Bi", "2a", 0, 0, 0], ["Sb", "2d", 0.5, 0, 0.5], ["O", "4e", 0.1774, 0.0343, 0.2713], ["O", "4e", 0.2719, 0.6879, 0.0462], ["O", "4e", 0.3715, 0.2267, 0.0539]], "relaxed_in": "r²SCAN", "starting_structure": "a calculated one from the Alexandria database"}, "values": {"filled_shells": {"Bi 6s": {"electrons_per_atom": 1.8, "centre_eV": -8.23, "lower_mark_eV": -10.6, "upper_mark_eV": -0.4}, "Bi 6p": {"electrons_per_atom": 1.3, "centre_eV": -4.35, "lower_mark_eV": -6.5, "upper_mark_eV": -2.6}, "Sb 5s": {"electrons_per_atom": 0.7, "centre_eV": -8.26, "lower_mark_eV": -10.5, "upper_mark_eV": -6.0}, "Sb 5p": {"electrons_per_atom": 1.1, "centre_eV": -4.91, "lower_mark_eV": -6.0, "upper_mark_eV": -3.1}, "O 2p": {"electrons_per_atom": 5.2, "centre_eV": -2.65, "lower_mark_eV": -5.6, "upper_mark_eV": -1.3}}, "shares_within_0.3_eV_of_the_valence_band_top_percent": {"O 2p": 74, "Bi 6s": 20, "Sr 4d": 1, "Sb 5p": 1, "the rest": 3}, "shares_within_0.3_eV_of_the_conduction_band_bottom_percent": {"Bi 6p": 35, "Sb 5s": 22, "O 2p": 22, "Sr 4d": 4, "Sb 5p": 1, "the rest": 16}, "shares_of_the_highest_filled_state_percent": {"O 2p": 75, "Bi 6s": 21, "Sr 4d": 1, "Sb 5s": 1, "the rest": 3}, "shares_of_the_lowest_empty_state_percent": {"Bi 6p": 36, "Sb 5s": 24, "O 2p": 20, "Sr 4d": 5, "the rest": 16}}, "ground_state": {"method": "r²SCAN", "program": "our DFT code", "energy_above_hull_meV_per_atom": 5, "magnetic_order": "none"}, "notes_on_the_results": {"notes": ["The remaining notes are on the crystal's structure and ground state.", "Learned potentials relaxed some other structures of this formula and put them higher, and DFT didn't calculate them, so one may still be lower.", "Without spin–orbit coupling, a wide gap in r²SCAN of an oxide of Bi is typically within about 10% of the measured edge of absorption."]}, "run_times": {"this_property": ["Our DFT code, r²SCAN single point with density of states, 2 runs (20 atoms, 75 k-points, 700-point k-mesh for the density of states): 40 to 42 s each on 16 vCPUs (AMD EPYC).", "Of these, the runs added for the analysis of the shells (methods run: r²SCAN) used 11 vCPU-minutes.", "Of these, the runs added for the analysis of the band edges (methods run: r²SCAN) used 11 vCPU-minutes.", "A calculation may also rest on runs that weren't added for it."]}}